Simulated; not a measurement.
{"guest": "As", "face": "ε-TaN(10-11)", "about": "As in place of N, from the face inwards. That bears on whether it gathers at the face of a growing film of TaN, or is buried in it. The face was cut from the crystal with a = 5.21, c = 2.91 Å, with N outermost.", "method": "Plane-wave PAW DFT in VASP 6.6.1, with its usual datasets at 450 eV. rev-vdW-DF2 made the structures, from the proposals of the learned potential PET-MAD. RPBE, BEEF-vdW and r²SCAN+rVV10 are single points on those, with all lengths scaled to each one's own lattice. The face is an ideal one, in a small cell with no other defect, and energies are electronic unless they say otherwise. The slab is Ta45N45, 11.6 Å thick with its lowest 33 atoms held, in a cell of 0.84 nm² by 25.2 Å. Its k-mesh is 2×2 shifted for structures and 4×4 shifted for energies, which are extrapolated from a Gaussian smearing of 0.2 eV, and have a dipole correction. The slab's runs have no spin, and each state was tested for a magnet from one start in rev-vdW-DF2. Against rev-vdW-DF2's, lengths are +0.8% in RPBE, +0.4% in BEEF-vdW, -0.2% in r²SCAN+rVV10. The guest is counted from AsH3 less 3/2 H2, in the gas, and the atom that it replaces from NH3 less 3/2 H2, in the gas, which needn't be in equilibrium with this compound.", "search": "One N atom was replaced in each of 4 of its planes. At each site, PET-MAD relaxed 32 starts up to 1.5 Å off the site, and DFT the lowest one or two that stayed within 2.4 Å of it and left the other atoms on theirs. Any structure in which whole planes of the film had slid was set aside, even if lower, since these values are for the unfaulted film. The guest may be lower between the atoms, on top of the face, or where a neighbour has filled the site, none of which is sought here, and nor is any barrier.", "known_errors": ["Our check against measurements, mostly quoted ones, had only lone atoms in pure metals, with no halogen and only two on a lattice site. It added the interstitials' zero-point energies. For the deepest H's energy against the enthalpy of solution in the bulk, in 14 cases (H), rev-vdW-DF2 was off by a mean 0.11 eV (24% of their mean size), and by 21% in the changes between them, which met our mark. The first figure is 42% in RPBE, 52% in BEEF-vdW and 23% in r²SCAN+rVV10. For the face's state against the deepest, beside the enthalpy of segregation, in 15 cases (C, S, Si and H), rev-vdW-DF2 was off by a mean 0.29 eV (23% of their mean size), and by 56% in the changes between them, which missed our mark. The first figure is 25% in RPBE, 25% in BEEF-vdW and 30% in r²SCAN+rVV10. Those on a lattice site were off by 0.70 eV (50%) and 0.75 eV (79%), against measurements that we had marked beforehand as weak.", "In random samples, the differences between a case's states and tops moved by a mean 0.01 eV (1% of their mean size) and at most 0.10 eV, in 174 cases, with two more k-points each way in rev-vdW-DF2. Lone atoms' formation energies then moved by a mean 0.01 eV (1% of their mean size) and at most 0.14 eV, in 171 cases. The Bader charges' grid wasn't tested.", "Our DFT code, a second code with its own datasets, differed on the energies between states and tops by a mean 0.02 eV (1% of their mean size) and at most 0.14 eV, in 122 cases, and in r²SCAN+rVV10 by a mean 0.02 eV (1% of their mean size) and at most 0.15 eV, in 122 cases. It didn't repeat the formation energies.", "On lattice sites, a larger slab moved those differences in rev-vdW-DF2 by a mean 0.11 eV (13% of their mean size) and at most 0.53 eV, in 18 cases, and the formation energies by a mean 0.09 eV (5% of their mean size) and at most 0.59 eV, in 20 cases.", "Between the atoms, a larger slab moved those differences in rev-vdW-DF2 by a mean 0.08 eV (4% of their mean size) and at most 0.37 eV, in 9 cases, and the formation energies by a mean 0.05 eV (4% of their mean size) and at most 0.20 eV, in 9 cases.", "With three times the starts, on the same potential, 1 of 119 states and 1 of 15 tops were new or over 0.05 eV lower."], "sites": [{"site_under_the_outermost_atoms_Å": 0.0, "the_guest_lies": "beside or over the vacancy, rather than in it", "formation_energy_eV": {"rev-vdW-DF2": -0.43, "RPBE": -0.47, "BEEF-vdW": -0.5, "r²SCAN+rVV10": -0.43, "range": "0.07 eV, 15% of their mean size", "signs": "agree"}, "energy_over_that_at_4.8_Å_eV": {"rev-vdW-DF2": -5.1, "RPBE": -4.85, "BEEF-vdW": -4.97, "r²SCAN+rVV10": -5.26, "range": "0.41 eV, 8% of their mean size", "signs": "agree"}, "in_rev-vdW-DF2": {"move_off_the_site_Å": 0.94, "height_over_the_clean_face's_outermost_atoms_Å": 0.94, "nearest_neighbours_Å": {"Ta": [2.52, 2.6, 2.75]}, "bader_charge_e": -0.91, "largest_move_of_a_film_atom_Å": 0.09, "it_and_its_neighbours_Å": "As 0.00 0.00 0.94; Ta -0.16 -2.02 -0.56; Ta 1.78 0.61 -0.87; Ta -1.60 0.52 -1.24"}}, {"site_under_the_outermost_atoms_Å": 0.8, "the_guest_lies": "beside or over the vacancy, rather than in it", "formation_energy_eV": {"rev-vdW-DF2": 0.06, "RPBE": -0.09, "BEEF-vdW": -0.12, "r²SCAN+rVV10": 0.11, "range": "0.23 eV, of values near zero", "signs": "differ"}, "energy_over_that_at_4.8_Å_eV": {"rev-vdW-DF2": -4.61, "RPBE": -4.47, "BEEF-vdW": -4.58, "r²SCAN+rVV10": -4.72, "range": "0.25 eV, 5% of their mean size", "signs": "agree"}, "in_rev-vdW-DF2": {"move_off_the_site_Å": 1.82, "height_over_the_clean_face's_outermost_atoms_Å": 0.98, "nearest_neighbours_Å": {"Ta": [2.56, 2.6, 3.13], "N": [2.99]}, "bader_charge_e": -0.73, "largest_move_of_a_film_atom_Å": 0.17, "it_and_its_neighbours_Å": "As 0.00 0.00 0.98; Ta 1.61 1.32 -0.51; Ta -1.68 0.81 -0.84; N 0.80 -2.70 -0.02; Ta -0.75 -2.06 -1.25"}}, {"site_under_the_outermost_atoms_Å": 2.4, "the_guest_lies": "in the site", "formation_energy_eV": {"rev-vdW-DF2": 4.44, "RPBE": 4.23, "BEEF-vdW": 4.27, "r²SCAN+rVV10": 4.6, "range": "0.37 eV, 8% of their mean size", "signs": "agree"}, "energy_over_that_at_4.8_Å_eV": {"rev-vdW-DF2": -0.23, "RPBE": -0.15, "BEEF-vdW": -0.19, "r²SCAN+rVV10": -0.23, "range": "0.08 eV, 40% of their mean size", "signs": "agree"}, "in_rev-vdW-DF2": {"move_off_the_site_Å": 0.15, "height_over_the_clean_face's_outermost_atoms_Å": -2.28, "nearest_neighbours_Å": {"Ta": [2.32, 2.37, 2.4, 2.42, 2.43], "N": [2.73, 2.78]}, "bader_charge_e": -0.86, "largest_move_of_a_film_atom_Å": 0.39, "it_and_its_neighbours_Å": "As 0.00 0.00 -2.28; Ta 1.88 0.66 -3.47; Ta 0.69 -0.96 -0.22; Ta -1.86 0.40 -3.74; Ta -0.30 -2.33 -2.84; Ta -0.94 1.84 -1.00; N 0.76 1.03 0.14; N -1.07 2.38 -3.25"}}, {"site_under_the_outermost_atoms_Å": 4.8, "the_guest_lies": "in the site", "formation_energy_eV": {"rev-vdW-DF2": 4.67, "RPBE": 4.38, "BEEF-vdW": 4.47, "r²SCAN+rVV10": 4.83, "range": "0.45 eV, 10% of their mean size", "signs": "agree"}, "in_rev-vdW-DF2": {"move_off_the_site_Å": 0.14, "height_over_the_clean_face's_outermost_atoms_Å": -4.76, "nearest_neighbours_Å": {"Ta": [2.3, 2.39, 2.4, 2.4, 2.41]}, "bader_charge_e": -0.98, "largest_move_of_a_film_atom_Å": 0.36, "it_and_its_neighbours_Å": "As 0.00 0.00 -4.76; Ta 1.86 0.71 -5.92; Ta -0.98 1.82 -3.55; Ta -0.34 -2.31 -5.29; Ta 0.59 -0.98 -2.64; Ta -1.88 0.43 -6.20"}}], "doubts": ["Some of these results are doubtful; see the notes after them."], "notes_on_the_results": {"doubts": ["The state at 0.0 Å isn't the lowest that was found. A structure with the guest over 2.4 Å from the site lies 0.38 eV lower, in rev-vdW-DF2 on the structures' mesh, and such structures weren't sought for themselves."]}, "run_times": ["rev-vdW-DF2 single points on a crystal at several volumes in VASP (6 atoms): 472 s on 16 vCPUs (AMD EPYC).", "RPBE single points on a crystal at several volumes in VASP (6 atoms): 100 s on 16 vCPUs (AMD EPYC).", "BEEF-vdW single points on a crystal at several volumes in VASP (6 atoms): 478 s on 16 vCPUs (AMD EPYC).", "r²SCAN+rVV10 single points on a crystal at several volumes in VASP (6 atoms): 345 s on 16 vCPUs (Intel Xeon).", "a search with the learned potential PET-MAD, 5 runs (90 atoms): 75 to 125 s each on 16 vCPUs (AMD EPYC).", "rev-vdW-DF2 relaxation of a slab in VASP, with the learned potential PET-MAD choosing the steps, 8 runs (90 atoms): 625 to 1,295 s each on 16 vCPUs (AMD EPYC, Intel Xeon).", "rev-vdW-DF2 single point on a slab in VASP, with Bader's charges by critic2, 6 runs (90 atoms): 847 to 1,743 s each on 16 vCPUs (AMD EPYC, Intel Xeon).", "RPBE, BEEF-vdW and r²SCAN+rVV10 single points on a slab in VASP, 5 runs (90 atoms): 4,599 to 5,819 s each on 16 vCPUs (AMD EPYC, Intel Xeon).", "rev-vdW-DF2 test for spin in VASP, 5 runs (90 atoms): 1,275 to 2,512 s each on 16 vCPUs (AMD EPYC, Intel Xeon).", "rev-vdW-DF2 relaxation of a molecule, and its single points in four functionals, in VASP, 3 runs (2 to 4 atoms): 132 to 254 s each on 16 vCPUs (AMD EPYC, Intel Xeon)."]}